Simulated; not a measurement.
{"series": "Mo(PhEt)2* + O* → Mo(cyclo[C(CHCH3)CHCHCHCHCH])(PhEt)* + OH* (PhEt is ethylbenzene, C8H10) on Mo(110)", "what_changes": "the layer that covers the face", "about": "These values are gathered from the members' own records, and the series may have further members that aren't given here. A pair of members is compared in the methods that have both. The methods disagree on it if two put it in opposite orders, each by more than any stated margin, and it's otherwise too close to tell if one is within that margin. Signs are counted likewise. A percentage is null where the mean size is within the margin. Agreement between methods doesn't show that they're right.", "quantities": [{"quantity": "the top above the reactants, in eV", "methods_and_checks": ["Plane-wave PAW DFT. rev-vdW-DF2 made the structures and vibrations, from starts that learned potentials proposed, and r²SCAN+rVV10, optB88-vdW and RPBE are single points on those structures. optB88-vdW is close kin to rev-vdW-DF2, so their agreement shows little. RPBE has no dispersion, so it binds large fragments too weakly, to the slab and to each other. A star marks what is adsorbed. Energies are electronic, with no zero-point energy unless they say so. PET-MAD ran with D3 dispersion. A covered cell keeps its whole layer, and no barrier to getting through that is counted. Against 15 barriers of small molecules on Ru, Rh, Ir and NiAl, derived from measurements (three are those of functionals that match molecular beams, one of them RPBE), the mean absolute error was 0.41 eV (46% of the mean size) in rev-vdW-DF2, 0.50 (55%) in r²SCAN+rVV10, 0.35 (39%) in optB88-vdW and 0.16 (18%) in RPBE. On average rev-vdW-DF2 put the 7 from the gas 0.56 eV (77%) too low, the 5 splittings on the surface 0.29 eV (31%) too low and the 3 recombinations 0.28 eV (22%) too high. In rev-vdW-DF2, 29 differences between them of over 0.2 eV (0.87 on average) were 58% off, and 86% had the right sign. So rev-vdW-DF2 missed our pass mark (0.2 eV and 25%, with differences under 50% off and 85% right in sign). RPBE met it. Trends between faces are barely tested. No measured case had a halogen, a precursor or a large ligand, or was on Mo or a silicide. That check is of clean faces. Among spectators only two values were checked, water's binding among O on Ru and CO's barrier to burning among O on Rh (with 0.44 of a layer, against the measured 0.5), and the mean absolute error was 0.18 eV (20% of the mean size) in rev-vdW-DF2, 0.33 (37%) in r²SCAN+rVV10, 0.18 (21%) in optB88-vdW and 0.27 (30%) in RPBE. These are too few for a pass."], "members": [{"member": "none", "rev-vdW-DF2": 1.31, "r²SCAN+rVV10": 1.37, "optB88-vdW": 1.42, "RPBE": 1.42}, {"member": "O*, 8 in the cell, or 4.6 a nm²", "rev-vdW-DF2": 1.59, "r²SCAN+rVV10": 1.65, "optB88-vdW": 1.7, "RPBE": 1.77}, {"member": "O*, 16 in the cell, or 9.1 a nm²", "note": "Its own record lists doubts.", "rev-vdW-DF2": 2.02, "r²SCAN+rVV10": 2.23, "optB88-vdW": 2.42, "RPBE": 3.51}], "agreement": {"margin": 0.05, "all methods but RPBE": {"on_each_member's_sign": {"agree": 3, "disagree": 0}, "on_each_pair's_order": {"agree": 3, "disagree": 0}}, "all methods": {"on_each_member's_sign": {"agree": 3, "disagree": 0}, "on_each_pair's_order": {"agree": 3, "disagree": 0}}, "r²SCAN+rVV10 against rev-vdW-DF2": {"on_each_member's_sign": {"agree": 3, "disagree": 0}, "on_each_pair's_order": {"agree": 3, "disagree": 0}, "mean_difference": 0.11, "mean_absolute_difference_as_percent_of_the_mean_size": 6.7, "mean_absolute_difference_in_changes_between_members_as_percent_of_their_mean_size": 21.1}, "optB88-vdW against rev-vdW-DF2": {"on_each_member's_sign": {"agree": 3, "disagree": 0}, "on_each_pair's_order": {"agree": 3, "disagree": 0}, "mean_difference": 0.207, "mean_absolute_difference_as_percent_of_the_mean_size": 12.6, "mean_absolute_difference_in_changes_between_members_as_percent_of_their_mean_size": 40.8}, "RPBE against rev-vdW-DF2": {"on_each_member's_sign": {"agree": 3, "disagree": 0}, "on_each_pair's_order": {"agree": 3, "disagree": 0}, "mean_difference": 0.593, "mean_absolute_difference_as_percent_of_the_mean_size": 36.2, "mean_absolute_difference_in_changes_between_members_as_percent_of_their_mean_size": 194.4}}}]}